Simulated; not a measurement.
{"molecule": "TiF2(NMe2)", "what": "How (dimethylamido)difluorotitanium ionises, takes up an electron and breaks into ions, in the gas", "formula": "C2H6F2NTi", "ligands": {"NMe2": "dimethylamido"}, "about": "Each species is calculated as one molecule in vacuum, in its lowest form found. Molecules are chosen to fill series, and some have never been made.", "series": ["The ions of MF2(NMe2), in the gas", "The ions of Ti(NMe2)X2, in the gas", "The ions of TiF2X, in the gas", "The ions of TiFₙ(NMe2), in the gas", "The ions of TiF₃₋ₙ(NMe2)ₙ, in the gas", "The ions of TiF2(NMe2)ₙ, in the gas", "Ions by the loss of F from MF2(NMe2), in the gas", "Ions by the loss of X from Ti(NMe2)X2, in the gas", "Ions by the loss of F from TiF2X, in the gas", "Ions by the loss of F from TiFₙ(NMe2), in the gas", "Ions by the loss of F from TiF₃₋ₙ(NMe2)ₙ, in the gas", "Ions by the loss of F from TiF2(NMe2)ₙ, in the gas", "Ions by the loss of NMe2 from MF2(NMe2), in the gas", "Ions by the loss of NMe2 from Ti(NMe2)X2, in the gas", "Ions by the loss of X from TiF2X, in the gas", "Ions by the loss of NMe2 from TiFₙ(NMe2), in the gas", "Ions by the loss of NMe2 from TiF₃₋ₙ(NMe2)ₙ, in the gas"], "method": {"program": "PySCF 2.15.1, with density fitting. Our own code converges most of its orbitals, by direct minimisation, moves the atoms, and does some of its sums in a faster order.", "structures": "Relaxed in ωB97X-D3(BJ) and def2-TZVP (def2-SVP on C and H past 12 atoms), with core potentials beyond Kr, and with diffuse s and p functions for an anion. Differences of its forces gave the harmonic vibrations. Hirshfeld's charges and spins rest on spherical, spin-restricted Hartree–Fock atoms in their ground configurations, with fractional fillings.", "search": "A neutral's shapes, conformers and spins were searched with the learned potential OrbMol-v2, and then with DFT. Each ion was relaxed in its likely spins, first in def2-SVP, from the neutral's structure, from forms that the potential proposed and, with up to 8 atoms, from stretched and bent ones. NMe2⁺ also started with a hydrogen moved on to the radical's N, O or S. An ion is given in the lowest form that any start reached, even if its bonds changed. Other isomers weren't searched for, and may lie lower.", "energies": "Differences of single points on those structures, with all electrons and scalar relativity (X2C), in x2c-TZVPPall with diffuse s, p and d functions (on H, x2c-TZVPall with a diffuse s). Each electronic state is the lowest found in ωB97X-D3(BJ), and the other methods start from it. Open shells are unrestricted, and so is a singlet where that was found to lower it. The main method is ωB97M-V, whose VV10 term is added after convergence, and B2GP-PLYP is a double hybrid. Each species has the spin that is lowest in ωB97M-V, unless all three other functionals put another lower. PBE0, and r²SCAN more so, tend to spread a hole or an extra electron too widely, which makes such ions too stable. An anion counts only if it holds its electron, in ωB97M-V and at its own structure, since the energy of one that doesn't depends on the basis.", "CCSD(T)": "On BHandHLYP's determinant of the same state, in x2c-QZVPPall with diffuse s to f functions (on H, x2c-TZVPPall with diffuse s and p). The empty orbitals are cut to the natural ones with fillings over about 10⁻⁴, and MP2 adds the rest. The valence is correlated, with the outer core of groups 1 to 12 and the filled d shell of groups 13 and 14. It isn't extrapolated to a complete basis.", "shared_terms": "Every method's value includes the same spin–orbit shift, from two-component X2C with Boettger's screening, in a split-valence basis, with 30% exact and 70% non-collinear Slater exchange, whose spin part is scaled where a transition metal's spin would otherwise change. In tests that scaling itself lowered a state by up to 0.14 eV (2% of an ionisation energy), and which states had it isn't recorded. The shift can also miss much of a degenerate level's lowering, which matters most in small radicals of heavy metals. Adiabatic values and thresholds are for 0 K, with the same unscaled zero-point energies. Vertical ones have none. An affinity is positive where the anion lies below the neutral.", "neutrals_whose_search_was_refined_in_PBE0-D3(BJ)_in_dft": ["TiF2", "NMe2"]}, "checks_against_measurements": ["On 24 measured vertical ionisation energies of transition metals' compounds (d⁰ and d¹⁰ halides and oxides, metallocenes and two carbonyls), ωB97M-V is off by a mean of 0.22 eV (2.3%), which passes the limit of 5% that was set beforehand, as do its trends. It had no case like this one, so this counts as unchecked.", "On 23 measured adiabatic ionisation energies of transition metals' compounds (small oxides, carbonyls, Cp compounds and three monofluorides), ωB97M-V is off by a mean of 0.22 eV (2.9%), which passes the limit of 5% that was set beforehand, as do its trends. It had no case like this one, so this counts as unchecked.", "On 36 measured adiabatic electron affinities of transition metals' compounds (mostly oxides and carbonyls, with only two halides), ωB97M-V is off by a mean of 0.20 eV (9.8%), which passes the limit of 12% that was set beforehand, as do its trends. It had no case like this one, so this counts as unchecked.", "On 14 measured vertical detachment energies (two thirds of them of metal halides' closed-shell anions), ωB97M-V is off by a mean of 0.13 eV (2.7%), but that is too few to judge. It gave no value for 1 more. Its mean signed error is -2.0%, and its largest is 0.22 eV. Its differences between related molecules are 17% off, and 5 of the 5 that are clearly not zero have the right sign. The other methods' mean errors are PBE0-D3(BJ) 11.1% on 14, r²SCAN-D4 15.0% on 14, B2GP-PLYP-D3(BJ) 5.4% on 14, CCSD(T) 1.2% on 14.", "On 16 measured thresholds of dissociative ionisation (of halomethanes, three hydrides and three carbonyls), ωB97M-V is off by a mean of 0.25 eV (2.1%), which passes the limit of 3% that was set beforehand, as do its trends. It had no case like this one, so this counts as unchecked.", "Vertical affinities and the other thresholds have no check of their own."], "check_of_the_search": "120 of these molecules, of up to 25 atoms, were drawn at random and calculated again from other starts, with twice the search. Of 63 main-group ones, 59 kept their ionisation energies and adiabatic affinity within 0.05 eV (about 0.5% of an ionisation energy), and in 1 a value changed by over 0.2 eV or only one search found the ion. Of 57 with a transition metal, 54 kept their ionisation energies and adiabatic affinity within 0.05 eV (about 0.5% of an ionisation energy), and in none a value changed by over 0.2 eV or only one search found the ion.", "check_in_a_second_code": "Psi4 1.11 repeated ωB97M-V's single points for 56 small molecules drawn at random, from its own first guess and with no search for the electronic state. Of 99 adiabatic ionisation energies and affinities, 88 agree within 0.02 eV (about 0.2% of an ionisation energy, or 1% of an affinity), and 9 differ by over 0.1 eV. In 8 of those Psi4's total energies are the higher, as they would be if it stopped in a higher state. The median difference is 0.3 meV. ", "doubts": ["Some of these results are doubtful; see the notes after them."], "ionisation": {"vertical_ionisation_energy": {"eV": {"ωB97M-V": 7.82, "PBE0-D3(BJ)": 7.7, "r²SCAN-D4": 7.41, "B2GP-PLYP-D3(BJ)": 7.46, "CCSD(T)": 7.8}, "agreement": "They agree on its sign, and span 0.41 eV (5% of ωB97M-V's).", "of_which_eV": {"spin–orbit": 0.0}}, "adiabatic_ionisation_energy": {"eV": {"ωB97M-V": 7.59, "PBE0-D3(BJ)": 7.48, "r²SCAN-D4": 7.27, "B2GP-PLYP-D3(BJ)": 7.32, "CCSD(T)": 7.41}, "agreement": "They agree on its sign, and span 0.32 eV (4% of ωB97M-V's).", "of_which_eV": {"zero-point": 0.03, "spin–orbit": 0.0}}, "the_ion's_relaxation_from_the_neutral's_structure_in_ωB97M-V_eV": -0.26, "the_orbital_that_is_emptied_in_ωB97M-V": {"percent_on": {"Ti 3d": 76, "Ti 4s": 16, "beyond the free atoms' filled and partly filled shells": 5}, "rms_radius_Å": 1.2, "without_that_electron_it_is_a": "singlet"}}, "attachment": {"vertical_electron_affinity": {"eV": {"ωB97M-V": 0.35, "PBE0-D3(BJ)": 0.2, "r²SCAN-D4": 0.23, "B2GP-PLYP-D3(BJ)": 0.32, "CCSD(T)": 0.45}, "agreement": "They agree on its sign, and span 0.25 eV (71% of ωB97M-V's).", "of_which_eV": {"spin–orbit": 0.0}}, "adiabatic_electron_affinity": {"eV": {"ωB97M-V": 0.51, "PBE0-D3(BJ)": 0.51, "r²SCAN-D4": 0.36, "B2GP-PLYP-D3(BJ)": 0.43}, "of_which_eV": {"zero-point": 0.09, "spin–orbit": 0.0}}, "anion's_vertical_detachment_energy": {"eV": {"ωB97M-V": 1.2, "PBE0-D3(BJ)": 1.24, "r²SCAN-D4": 1.11, "B2GP-PLYP-D3(BJ)": 1.13, "CCSD(T)": 1.15}, "agreement": "They agree on its sign, and span 0.13 eV (11% of ωB97M-V's).", "of_which_eV": {"spin–orbit": 0.0}}, "the_ion's_relaxation_from_the_neutral's_structure_in_ωB97M-V_eV": -0.07, "the_extra_electron's_orbital_in_the_relaxed_anion_in_ωB97M-V": {"percent_on": {"Ti 3d": 91, "beyond the free atoms' filled and partly filled shells": 5}, "rms_radius_Å": 1.1, "without_that_electron_it_is_a": "doublet"}}, "breaking": {"a_threshold_is": "The least energy that an electron has to bring, for two parts at rest in their lowest forms. An ion can appear later than that, since no barrier or rate of breaking is calculated, and attachment happens only at the molecule's resonances, which aren't calculated either. A negative threshold means that the step gives out energy. To break a bond into neutrals or an ion pair, an electron usually has to excite the molecule first, which can take several eV more than the energy given. Only the breaks that are listed were calculated, and another, such as one within a ligand or the loss of H2 or HX, may need less.", "breaks": [{"parts": [{"species": "TiF(NMe2)", "name": "(dimethylamido)fluorotitanium", "spins": {"TiF(NMe2)": "triplet", "TiF(NMe2)⁺": "doublet", "TiF(NMe2)⁻": "doublet"}, "in_ωB97M-V_eV": {"adiabatic ionisation energy": 6.5, "adiabatic electron affinity": 0.65}}, {"species": "F", "name": "fluorine atom", "spins": {"F": "doublet", "F⁺": "triplet", "F⁻": "singlet"}, "in_ωB97M-V_eV": {"adiabatic ionisation energy": 17.43, "adiabatic electron affinity": 3.34}}], "thresholds": [{"bond dissociation energy at 0 K": "TiF2(NMe2) → TiF(NMe2) + F", "eV": {"ωB97M-V": 6.53, "PBE0-D3(BJ)": 6.41, "r²SCAN-D4": 6.62, "B2GP-PLYP-D3(BJ)": 6.56, "CCSD(T)": 6.7}, "agreement": "They agree on its sign, and span 0.29 eV (4% of ωB97M-V's).", "of_which_eV": {"zero-point": -0.08, "spin–orbit": 0.0}}, {"dissociative ionisation": "e⁻ + TiF2(NMe2) → TiF(NMe2)⁺ + F + 2 e⁻", "eV": {"ωB97M-V": 13.03, "PBE0-D3(BJ)": 12.93, "r²SCAN-D4": 13.17, "B2GP-PLYP-D3(BJ)": 13.04, "CCSD(T)": 13.23}, "agreement": "They agree on its sign, and span 0.30 eV (2% of ωB97M-V's).", "of_which_eV": {"zero-point": -0.05, "spin–orbit": 0.0}, "dissociation_energy_of_TiF2(NMe2)⁺_into_these_in_ωB97M-V_eV": 5.44}, {"dissociative ionisation": "e⁻ + TiF2(NMe2) → TiF(NMe2) + F⁺ + 2 e⁻", "eV": {"ωB97M-V": 23.96, "PBE0-D3(BJ)": 23.84, "r²SCAN-D4": 24.14, "B2GP-PLYP-D3(BJ)": 23.93, "CCSD(T)": 24.03}, "agreement": "They agree on its sign, and span 0.30 eV (1% of ωB97M-V's).", "of_which_eV": {"zero-point": -0.08, "spin–orbit": 0.0}, "dissociation_energy_of_TiF2(NMe2)⁺_into_these_in_ωB97M-V_eV": 16.37}, {"dissociative attachment": "e⁻ + TiF2(NMe2) → TiF(NMe2)⁻ + F", "eV": {"ωB97M-V": 5.89, "PBE0-D3(BJ)": 5.95, "r²SCAN-D4": 6.2, "B2GP-PLYP-D3(BJ)": 6.12, "CCSD(T)": 6.0}, "agreement": "They agree on its sign, and span 0.31 eV (5% of ωB97M-V's).", "of_which_eV": {"zero-point": -0.11, "spin–orbit": 0.0}, "dissociation_energy_of_TiF2(NMe2)⁻_into_these_in_ωB97M-V_eV": 6.4}, {"dissociative attachment": "e⁻ + TiF2(NMe2) → TiF(NMe2) + F⁻", "eV": {"ωB97M-V": 3.2, "PBE0-D3(BJ)": 3.19, "r²SCAN-D4": 3.33, "B2GP-PLYP-D3(BJ)": 3.21, "CCSD(T)": 3.36}, "agreement": "They agree on its sign, and span 0.17 eV (5% of ωB97M-V's).", "of_which_eV": {"zero-point": -0.08, "spin–orbit": 0.0}, "dissociation_energy_of_TiF2(NMe2)⁻_into_these_in_ωB97M-V_eV": 3.71}, {"ion pair": "e⁻ + TiF2(NMe2) → TiF(NMe2)⁺ + F⁻ + e⁻", "eV": {"ωB97M-V": 9.7, "PBE0-D3(BJ)": 9.71, "r²SCAN-D4": 9.88, "B2GP-PLYP-D3(BJ)": 9.69, "CCSD(T)": 9.89}, "agreement": "They agree on its sign, and span 0.20 eV (2% of ωB97M-V's).", "of_which_eV": {"zero-point": -0.05, "spin–orbit": 0.0}}]}, {"parts": [{"species": "TiF2", "name": "titanium difluoride", "spins": {"TiF2": "triplet", "TiF2⁺": "doublet", "TiF2⁻": "doublet"}, "in_ωB97M-V_eV": {"adiabatic ionisation energy": 7.85, "adiabatic electron affinity": 1.07}}, {"species": "NMe2", "name": "dimethylaminyl radical", "spins": {"NMe2": "doublet", "NMe2⁺": "singlet", "NMe2⁻": "singlet"}, "in_ωB97M-V_eV": {"adiabatic ionisation energy, to NMe2⁺ (rearranged)": 5.76, "adiabatic electron affinity": 0.47}, "notes": ["NMe2⁺ has 1 stretched or broken C–H bond (1.97 Å) and 1 new N–H contact at a bonding distance (1.02 Å).", "In the search's def2-SVP, the lowest form with the neutral's bonds is a triplet 3.2 eV higher, which may not be a minimum."]}], "thresholds": [{"bond dissociation energy at 0 K": "TiF2(NMe2) → TiF2 + NMe2", "eV": {"ωB97M-V": 3.59, "PBE0-D3(BJ)": 3.58, "r²SCAN-D4": 3.66, "B2GP-PLYP-D3(BJ)": 3.72, "CCSD(T)": 3.92}, "agreement": "They agree on its sign, and span 0.34 eV (9% of ωB97M-V's).", "of_which_eV": {"zero-point": -0.14, "spin–orbit": 0.0}}, {"dissociative ionisation": "e⁻ + TiF2(NMe2) → TiF2⁺ + NMe2 + 2 e⁻", "eV": {"ωB97M-V": 11.43, "PBE0-D3(BJ)": 11.47, "r²SCAN-D4": 11.53, "B2GP-PLYP-D3(BJ)": 11.61, "CCSD(T)": 11.79}, "agreement": "They agree on its sign, and span 0.36 eV (3% of ωB97M-V's).", "of_which_eV": {"zero-point": -0.12, "spin–orbit": 0.0}, "dissociation_energy_of_TiF2(NMe2)⁺_into_these_in_ωB97M-V_eV": 3.84}, {"dissociative ionisation": "e⁻ + TiF2(NMe2) → TiF2 + NMe2⁺ (rearranged) + 2 e⁻", "eV": {"ωB97M-V": 9.34, "PBE0-D3(BJ)": 9.47, "r²SCAN-D4": 9.65, "B2GP-PLYP-D3(BJ)": 9.45, "CCSD(T)": 9.65}, "agreement": "They agree on its sign, and span 0.31 eV (3% of ωB97M-V's).", "of_which_eV": {"zero-point": 0.01, "spin–orbit": 0.0}, "dissociation_energy_of_TiF2(NMe2)⁺_into_these_in_ωB97M-V_eV": 1.75}, {"dissociative attachment": "e⁻ + TiF2(NMe2) → TiF2⁻ + NMe2", "eV": {"ωB97M-V": 2.52, "PBE0-D3(BJ)": 2.74, "r²SCAN-D4": 2.83, "B2GP-PLYP-D3(BJ)": 2.73, "CCSD(T)": 2.81}, "agreement": "They agree on its sign, and span 0.31 eV (12% of ωB97M-V's).", "of_which_eV": {"zero-point": -0.16, "spin–orbit": 0.0}, "dissociation_energy_of_TiF2(NMe2)⁻_into_these_in_ωB97M-V_eV": 3.02}, {"dissociative attachment": "e⁻ + TiF2(NMe2) → TiF2 + NMe2⁻", "eV": {"ωB97M-V": 3.12, "PBE0-D3(BJ)": 3.18, "r²SCAN-D4": 3.26, "B2GP-PLYP-D3(BJ)": 3.25, "CCSD(T)": 3.4}, "agreement": "They agree on its sign, and span 0.28 eV (9% of ωB97M-V's).", "of_which_eV": {"zero-point": -0.22, "spin–orbit": 0.0}, "dissociation_energy_of_TiF2(NMe2)⁻_into_these_in_ωB97M-V_eV": 3.63}, {"ion pair": "e⁻ + TiF2(NMe2) → TiF2⁻ + NMe2⁺ (rearranged) + e⁻", "eV": {"ωB97M-V": 8.27, "PBE0-D3(BJ)": 8.62, "r²SCAN-D4": 8.82, "B2GP-PLYP-D3(BJ)": 8.46, "CCSD(T)": 8.55}, "agreement": "They agree on its sign, and span 0.55 eV (7% of ωB97M-V's).", "of_which_eV": {"zero-point": -0.01, "spin–orbit": 0.0}}]}], "notes": ["In ωB97M-V the lowest dissociative ionisation here is e⁻ + TiF2(NMe2) → TiF2 + NMe2⁺ (rearranged) + 2 e⁻, at 9.34 eV. It's the lowest in the other methods too.", "Of the thresholds given, the lowest whose ion keeps its own bonds is e⁻ + TiF2(NMe2) → TiF2⁺ + NMe2 + 2 e⁻, at 11.43 eV.", "In ωB97M-V the lowest dissociative attachment here is e⁻ + TiF2(NMe2) → TiF2⁻ + NMe2, at 2.52 eV. It's the lowest in the other methods too."]}, "structures": [{"species": "TiF2(NMe2)", "spin": "doublet", "⟨S²⟩_in_ωB97M-V": 0.75, "starts_relaxed": {"by the learned potential": 24, "by DFT": 1}, "in_ωB97X-D3(BJ)": {"parts": [{"part": "Ti", "count": 1, "Hirshfeld_charge_e": 0.63, "Hirshfeld_spin": 1.0}, {"part": "F", "count": 2, "distances_Å": {"Ti–F": 1.798}, "Hirshfeld_charge_e": -0.28, "Hirshfeld_spin": 0.0}, {"part": "NMe2", "count": 1, "distances_Å": {"Ti–N": 1.873}, "Hirshfeld_charge_e": -0.07, "Hirshfeld_spin": -0.01}], "angles_degrees": {"F–Ti–F": [126], "F–Ti–N": [117]}, "zero_point_energy_eV": 2.351, "atoms_Å": "Ti 0.000 0.000 0.000; F 0.977 -1.473 0.333; F 0.489 1.383 -1.039; C -2.204 -0.923 1.699; N -1.683 0.106 0.816; C -2.593 1.223 0.634; H -3.141 -1.341 1.307; H -2.405 -0.518 2.699; H -1.485 -1.740 1.801; H -2.811 1.714 1.592; H -2.157 1.967 -0.037; H -3.544 0.888 0.201"}}, {"species": "TiF2(NMe2)⁺", "spin": "singlet", "spins_relaxed": ["singlet", "triplet"], "starts_relaxed": {"by the learned potential": 44, "by DFT": 4}, "in_ωB97X-D3(BJ)": {"parts": [{"part": "Ti", "count": 1, "Hirshfeld_charge_e": 1.04}, {"part": "F", "count": 2, "distances_Å": {"Ti–F": 1.733}, "Hirshfeld_charge_e": -0.18}, {"part": "NMe2", "count": 1, "distances_Å": {"Ti–N": 1.786}, "Hirshfeld_charge_e": 0.31}], "angles_degrees": {"F–Ti–F": [129], "F–Ti–N": [116]}, "zero_point_energy_eV": 2.381, "atoms_Å": "Ti 0.000 0.000 0.000; F 0.974 -1.005 1.022; F 0.227 0.385 -1.675; C -1.743 0.541 2.201; N -1.412 0.759 0.786; C -2.327 1.651 0.062; H -2.742 0.105 2.272; H -1.732 1.501 2.723; H -1.022 -0.131 2.669; H -2.327 2.632 0.544; H -2.017 1.761 -0.979; H -3.336 1.233 0.095"}}, {"species": "TiF2(NMe2)⁻", "spin": "triplet", "⟨S²⟩_in_ωB97M-V": 2.0, "spins_relaxed": ["singlet", "triplet"], "electronic_energies_of_other_low_spins_over_this_one_eV": {"singlet": {"ωB97M-V": -0.01, "PBE0-D3(BJ)": 0.22, "r²SCAN-D4": 0.08, "B2GP-PLYP-D3(BJ)": 0.05}}, "starts_relaxed": {"by the learned potential": 44, "by DFT": 4}, "in_ωB97X-D3(BJ)": {"parts": [{"part": "Ti", "count": 1, "Hirshfeld_charge_e": 0.22, "Hirshfeld_spin": 1.85}, {"part": "F", "count": 2, "distances_Å": {"Ti–F": 1.89}, "Hirshfeld_charge_e": -0.39, "Hirshfeld_spin": 0.02}, {"part": "NMe2", "count": 1, "distances_Å": {"Ti–N": 2.019}, "Hirshfeld_charge_e": -0.44, "Hirshfeld_spin": 0.12}], "angles_degrees": {"F–Ti–F": [130], "F–Ti–N": [115]}, "zero_point_energy_eV": 2.264, "atoms_Å": "Ti 0.000 0.000 0.000; F 1.158 -0.374 1.446; F 0.335 0.005 -1.860; C -2.961 -0.468 0.685; N -1.890 0.475 0.527; C -2.350 1.805 0.813; H -3.819 -0.261 0.011; H -3.378 -0.479 1.714; H -2.614 -1.484 0.465; H -2.734 1.915 1.849; H -1.536 2.529 0.692; H -3.177 2.127 0.146"}}], "notes_on_the_results": {"doubts": ["ωB97M-V is 0.36 eV from CCSD(T) for e⁻ + TiF2(NMe2) → TiF2⁺ + NMe2 + 2 e⁻, so the main value is unsure.", "The singlet of TiF2(NMe2)⁻ lies too close to its triplet to be sure of its spin.", "The methods disagree on the spin of TiF2(NMe2)⁻: in CCSD(T) the singlet, at the neutral's structure, is 0.12 eV below the relaxed triplet that is given, in electronic energy.", "In the reference determinant of CCSD(T), TiF(NMe2)⁻ is a mixture of spins (⟨S²⟩ is 0.99, against 0.75 for a pure doublet), which makes CCSD(T) and B2GP-PLYP-D3(BJ) less sure.", "In the reference determinant of CCSD(T), TiF2(NMe2)⁺ at the neutral's structure is a mixture of spins (⟨S²⟩ is 0.53, against 0.00 for a pure singlet), which makes CCSD(T) less sure.", "In CCSD(T) the vertical affinity is above the adiabatic one, by up to 0.12 eV in electronic energy, which a method's own lowest structures and states couldn't give. These are single points on ωB97X-D3(BJ)'s, so at least one of the two values is poor there."]}, "run_times": ["search over shapes, conformers and spins, with the learned potential OrbMol-v2, 2 runs (11 to 12 atoms): 21 to 48 s each on 4 vCPUs (AMD EPYC).", "ωB97X-D3(BJ) relaxations of a neutral species, with its vibrations, and its single points in four functionals and with spin–orbit coupling, and its ions at that structure, its Hartree–Fock orbitals and its dipole in small fields, in PySCF (12 atoms): 1,166 s on 8 vCPUs (AMD EPYC).", "CCSD(T) in a quadruple-zeta basis, in PySCF, 12 runs (11 to 12 atoms): 389 to 5,046 s each on 16 vCPUs (AMD EPYC, Intel Xeon).", "search over the ions' shapes, conformers and spins, with the learned potential OrbMol-v2, 4 runs (3 to 12 atoms): 17 to 78 s each on 4 vCPUs (AMD EPYC, Intel Xeon).", "ωB97X-D3(BJ) relaxations of a cation, with its vibrations, and its single points in four functionals and with spin–orbit coupling, in PySCF (12 atoms): 749 s on 8 vCPUs (AMD EPYC).", "ωB97X-D3(BJ) relaxations of an anion, with its vibrations, and its single points in four functionals and with spin–orbit coupling, in PySCF (12 atoms): 1,583 s on 8 vCPUs (AMD EPYC).", "ωB97X-D3(BJ) relaxations of a neutral species, with its vibrations, and its single points in four functionals and with spin–orbit coupling, and its ions at that structure, its Hartree–Fock orbitals and its dipole in small fields, in PySCF, 4 runs (1 to 11 atoms): 14 to 2,726 s each on 4 vCPUs (AMD EPYC).", "ωB97X-D3(BJ) relaxations of a cation, with its vibrations, and its single points in four functionals and with spin–orbit coupling, in PySCF, 4 runs (1 to 11 atoms): 10 to 1,047 s each on 4 vCPUs (AMD EPYC, Intel Xeon).", "ωB97X-D3(BJ) relaxations of an anion, with its vibrations, and its single points in four functionals and with spin–orbit coupling, in PySCF, 4 runs (1 to 11 atoms): 13 to 3,118 s each on 4 vCPUs (AMD EPYC).", "CCSD(T) in a quadruple-zeta basis, in PySCF, 6 runs (1 to 9 atoms): 7 to 250 s each on 4 vCPUs (AMD EPYC, Intel Xeon).", "CCSD(T) in a quadruple-zeta basis, in PySCF, 3 runs (3 atoms): 83 to 332 s each on 8 vCPUs (AMD EPYC, Intel Xeon).", "a repeat of two charges' ωB97M-V single points, for the orbital between them, in PySCF (12 atoms): 131 s on 8 vCPUs (Intel Xeon)."]}